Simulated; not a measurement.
{"formula": "MgHgSe2", "space_group": "P3m1", "property": "point defect", "of": {"defect": "Li on Hg's site"}, "method": {"name": "r²SCAN+rVV10 supercell at one k-point, searched from several starting structures in PBEsol, corrected for its size, and set against HSE06's band edges", "program": "VASP 6.6.1, with our DFT code for the band edges and the permittivity, and pydefect 0.10.1 for the correction", "known_error": "Twenty-four acceptors' levels were 0.26 eV from measured ones on average, and mostly too deep; formation energies were 0.5 eV off for Schottky and Frenkel pairs, nearly all in halides, and a like calculation of neutral oxygen vacancies was 0.8 eV off."}, "notes": ["Charges from +1 to −1 were calculated, in a supercell of 48 atoms whose images lie 11.0 Å apart. There, at one mean-value k-point, away from Γ, VASP relaxed ten defect structures with PBEsol, and then, with r²SCAN+rVV10, the best at each charge that the defect held. A relaxation stops, often at its first step in the second functional, once it is predicted to gain under 4 meV more in the first or 8 meV in the second, and that gain is counted. One that runs out of steps may have up to 50 meV left. The size correction (after Kumagai and Oba) uses a static permittivity of 10.8 to 13.1 by axis.", "The remaining notes are on the crystal's structure and ground state.", "Without spin–orbit coupling, a narrow gap in r²SCAN+rVV10 of a compound of Sb, Te, Hg or Tl can be too wide as well as too narrow."], "caution": "Some of these results are doubtful; see the notes after them.", "values": {"host_band_gap_eV": 1.15, "stable_charges": [1, -1], "further_charges_may_be_stable": true, "transition_levels": [{"charges": "+1/-1", "above_valence_band_eV": 0.11, "below_conduction_band_eV": 1.04}], "formation_energy_with_fermi_level_at_valence_band_top_eV": {"+1": 0.65, "-1": 0.87}, "formation_energy_with_fermi_level_in_mid_gap_eV": 0.29, "growth_for_these_energies": {"favours_the_defect": "most", "chemical_potentials_from_elements_at_0_K_eV": {"Li": -2.1, "Hg": -0.44}, "in_equilibrium_with": ["the phases into which the crystal would decompose, in its place", "solid HgSe from the Materials Project", "solid MgSe from the Materials Project", "solid Li₂Se from the Materials Project", "solid MgSe₂ from the Materials Project"]}}, "structure": {"cell": {"a": 4.279, "c": 6.94}, "sites": [["Mg", "1a", 0, 0, 0], ["Hg", "1b", "1/3", "2/3", 0.4892], ["Se", "1a", 0, 0, 0.6283], ["Se", "1b", "1/3", "2/3", 0.106]], "relaxed_in": "r²SCAN+rVV10", "starting_structure": "a calculated one from the Open Quantum Materials Database"}, "ground_state": {"method": "r²SCAN+rVV10", "program": "our DFT code", "energy_above_hull_meV_per_atom": 38, "magnetic_order": "none"}, "notes_on_the_results": {"notes": ["Aligned by the mean electrostatic potential, HSE06's valence-band top lies 0.27 eV below r²SCAN+rVV10's, and its conduction-band bottom 0.22 eV above r²SCAN+rVV10's, whose gap is 0.66 eV with the supercell's settings. These values leave out spin–orbit coupling, which narrows the ground state's gap by 0.09 eV. Unless it is said below, a deep level stays put while those edges move, so its depth changes by that edge's shift.", "The level (+1/−1) takes more than one electron at once, but there the charge 0 lies 0.05 eV higher by a hydrogen-like estimate, so near that a negative U isn't shown.", "At a charge of −1, it has 4 Se at 2.50 to 2.53 Å, where Hg had 4 Se at 2.65 Å. At a charge of +1, it has 4 Se at 2.41 to 2.56 Å, where Hg had 4 Se at 2.65 Å, and lies 0.5 Å off the site, and 2 Se atoms have moved 0.9 to 1.0 Å off their sites, and two Se have formed a bond of 2.42 Å.", "These energies put the crystal 38 meV per atom above its competing phases of other formulas, so it is taken as level with them, which narrows the chemical potentials' range or fixes them.", "With the Fermi level less than 0.28 eV below the conduction-band bottom its energy is below zero, so it would form until it had pushed the Fermi level back.", "The level (+1/−1) lies so near the valence-band top that the charge +1 may not be stable. This Li has no valence electron left to give once the defect's charge is −1, so at +1 the further holes are on the host's atoms. Only the nearest neighbours are listed, so longer bonds may be left out.", "Another form of this crystal is 3 meV per atom lower, so this one may be unstable to a distortion that this supercell can't hold."]}, "run_times": {"this_property": ["Our DFT code, r²SCAN single point, 2 runs (4 atoms): 5 s (108 k-points) and 10 s (450 k-points) on 4 vCPUs (AMD EPYC).", "Our DFT code, r²SCAN single point with band energies, 2 runs (4 atoms, 243 k-points): 5 s (bands at 4 k-points) and 13 s (bands at 173 k-points) on 4 vCPUs (AMD EPYC).", "Our DFT code, HSE06 single point (4 atoms, 196 k-points): 22 s on 16 vCPUs (AMD EPYC).", "Our DFT code, r²SCAN single point with band energies (4 atoms, 240 k-points, bands at 4 k-points): 7 s on 4 vCPUs (AMD EPYC).", "Our DFT code, r²SCAN DFPT Γ-point phonons, permittivity and Born charges with their ground state (4 atoms, 450 k-points, further k-points of its own for the field's response): 26 s on 16 vCPUs (AMD EPYC).", "pydefect, finite-size charge corrections, 9 runs: 2 to 3 s each on 4 vCPUs, summing to 20 s.", "Its runs, timed or not, include those on the perfect crystal, and any on an element, but not those behind its hull of competing phases."]}}